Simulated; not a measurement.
{"formula": "Cu3GeO2(PO4)2", "space_group": "P2_1/m", "property": "phonon spectrum", "method": {"name": "harmonic phonons by finite displacements in r²SCAN", "program": "The DFT code for the forces and phonopy 4.13 for the interpolation, with our own scripts for the force constants and sums", "known_error": "In our tests of r²SCAN on magnetic insulators, mostly with a U, the highest optical frequency at Γ, without any longitudinal shift, was typically 1% from the measured one and at worst 35% (17 crystals), and the entropy, which lacks the spins' part, up to 22% too low (4)."}, "notes": ["The force constants are from frozen waves at 12 distinct wavevectors, on a superlattice that is at least 16 Å across.", "The LO–TO splitting is from Born charges and ε∞ found by perturbation theory with PBEsol+U, on the crystal as relaxed in PBEsol+U, with a U of 7 eV on Cu, so the longitudinal modes and the highest frequency are less sure than the rest.", "The optical frequencies at Γ are without the shift of the longitudinal modes.", "The sums over the modes are given whether or not the crystal survives to each temperature, and leave out anharmonicity, thermal expansion and the spins' part.", "An instability between the calculated wavevectors could be missed, as could a weak one to a uniform strain.", "The Debye temperature is that of a Debye spectrum with the same mean frequency, and can lie far from the usual one, which rests on the sound waves.", "The dispersion's lines are in the reciprocal axes of the conventional cell, and run from Γ up to the wave that doubles the primitive cell. A point with * is interpolated, which is least sure for the lowest branches, and can make a real mode imaginary. At ζ = 0 the longitudinal modes have their shift for that direction. Only the lowest and the highest modes are listed, and … stands for the rest.", "Wavevectors q are in the reciprocal axes of the conventional cell.", "The remaining notes are on the crystal's structure and ground state.", "r²SCAN can choose the wrong magnetic order, or give one to a crystal that really has none."], "caution": "The crystal's structure or ground state is in some doubt; see the notes after the results.", "structure": {"cell": {"a": 4.665, "b": 8.295, "c": 9.607, "beta": 104.33}, "sites": [["Cu", "2a", 0, 0, 0], ["Cu", "4f", 0.0562, 0.0656, 0.3326], ["Ge", "2e", 0.313, 0.25, 0.8235], ["P", "2e", 0.5032, 0.25, 0.1323], ["P", "2e", 0.5927, 0.25, 0.5464], ["O", "2e", 0.2967, 0.25, 0.43], ["O", "2e", 0.52, 0.25, 0.6966], ["O", "2e", 0.605, 0.25, 0.9859], ["O", "2e", 0.7947, 0.25, 0.2501], ["O", "4f", 0.1129, 0.0749, 0.8271], ["O", "4f", 0.232, 0.5984, 0.4657], ["O", "4f", 0.325, 0.0978, 0.1387]], "relaxed_in": "r²SCAN", "starting_structure": "a calculated one from the Materials Project"}, "values": {"has_imaginary_modes": false, "highest_frequency_cm-1": 1149, "optical_frequencies_at_gamma_cm-1": [64, 77, 80, 82, 94, 102, 114, 116, 120, 131, 135, 139, 144, 150, 154, 157, 162, 163, 169, 175, 180, 184, 185, 198, 202, 204, 211, 217, 224, 230, 246, 248, 258, 276, 280, 283, 293, 308, 312, 322, 323, 357, 357, 358, 379, 380, 381, 387, 396, 402, 412, 414, 431, 447, 457, 458, 465, 499, 505, 505, 509, 521, 529, 583, 584, 588, 591, 610, 616, 646, 658, 659, 663, 789, 791, 796, 800, 897, 905, 975, 979, 1007, 1013, 1038, 1040, 1056, 1069, 1074, 1086, 1091, 1096, 1106, 1134], "highest_longitudinal_frequency_at_gamma_cm-1": 1149, "frequencies_at_zone_boundary_cm-1": {"q = (1/2, 0, 1/2)": [44, 74, 85, 90, 90, 101, 103, 104, 105, 112, 120, 124, 126, 128, 133, 135, 146, 150, 156, 161, 168, 172, 176, 178, 180, 186, 196, 199, 200, 210, 216, 233, 240, 254, 258, 263, 264, 286, 288, 298, 303, 308, 313, 316, 346, 347, 354, 357, 360, 382, 388, 399, 411, 415, 437, 440, 441, 456, 460, 470, 490, 502, 503, 505, 538, 544, 577, 583, 584, 587, 598, 609, 651, 651, 668, 676, 791, 794, 796, 798, 898, 904, 972, 972, 1009, 1012, 1037, 1054, 1078, 1083, 1086, 1086, 1100, 1108, 1111, 1128], "q = (0, 0, 1/2)": [45, 55, 56, 65, 70, 75, 92, 94, 112, 113, 119, 121, 122, 125, 132, 147, 147, 149, 154, 156, 168, 173, 174, 176, 185, 190, 193, 198, 202, 203, 223, 226, 227, 254, 262, 263, 274, 277, 290, 295, 301, 306, 322, 322, 343, 359, 368, 373, 383, 383, 391, 396, 408, 411, 421, 439, 447, 454, 458, 469, 495, 501, 510, 522, 524, 550, 583, 587, 588, 591, 603, 620, 645, 658, 665, 667, 790, 791, 796, 799, 901, 934, 984, 995, 1005, 1013, 1037, 1051, 1055, 1068, 1074, 1082, 1096, 1120, 1121, 1121], "q = (0, 1/2, 0)": [49, 49, 73, 73, 81, 81, 94, 94, 98, 98, 123, 123, 127, 127, 134, 134, 150, 150, 163, 163, 173, 173, 180, 180, 194, 194, 197, 197, 211, 211, 212, 212, 249, 249, 264, 264, 266, 266, 292, 292, 303, 303, 311, 311, 353, 353, 380, 380, 381, 381, 398, 398, 408, 408, 428, 428, 449, 449, 462, 462, 499, 499, 512, 512, 523, 523, 587, 587, 589, 589, 619, 619, 651, 651, 661, 661, 791, 791, 811, 811, 901, 901, 977, 977, 1010, 1010, 1041, 1041, 1056, 1056, 1076, 1076, 1114, 1114, 1142, 1142], "q = (1/2, 0, 0)": [59, 66, 83, 86, 92, 94, 97, 106, 108, 109, 117, 122, 124, 128, 130, 132, 138, 150, 151, 154, 158, 177, 181, 186, 188, 189, 196, 202, 203, 214, 216, 228, 230, 246, 268, 274, 276, 288, 292, 292, 302, 310, 311, 313, 316, 354, 358, 360, 379, 391, 391, 397, 404, 405, 431, 434, 446, 455, 460, 472, 491, 493, 504, 514, 537, 541, 582, 582, 590, 592, 595, 608, 648, 651, 666, 676, 791, 791, 797, 798, 897, 901, 977, 979, 1002, 1004, 1038, 1064, 1072, 1081, 1084, 1092, 1093, 1093, 1114, 1145], "q = (1/2, 1/2, 1/2)": [64, 64, 83, 83, 91, 91, 104, 104, 113, 113, 119, 119, 135, 135, 141, 141, 158, 158, 162, 162, 173, 173, 177, 177, 191, 191, 196, 196, 202, 202, 215, 215, 237, 237, 256, 256, 280, 280, 290, 290, 302, 302, 316, 316, 338, 338, 363, 363, 379, 379, 401, 401, 407, 407, 433, 433, 447, 447, 469, 469, 493, 493, 506, 506, 540, 540, 581, 581, 592, 592, 600, 600, 653, 653, 671, 671, 792, 792, 796, 796, 901, 901, 972, 972, 1010, 1010, 1050, 1050, 1069, 1069, 1087, 1087, 1100, 1100, 1127, 1127], "q = (0, 1/2, 1/2)": [65, 65, 69, 69, 85, 85, 90, 90, 92, 92, 126, 126, 135, 135, 140, 140, 147, 147, 163, 163, 173, 173, 174, 174, 190, 190, 201, 201, 212, 212, 218, 218, 238, 238, 263, 263, 266, 266, 289, 289, 302, 302, 316, 316, 348, 348, 377, 377, 386, 386, 402, 402, 406, 406, 431, 431, 447, 447, 463, 463, 501, 501, 519, 519, 524, 524, 581, 581, 588, 588, 618, 618, 650, 650, 664, 664, 792, 792, 805, 805, 912, 912, 986, 986, 1003, 1003, 1044, 1044, 1054, 1054, 1077, 1077, 1116, 1116, 1132, 1132], "q = (1/2, 1/2, 0)": [72, 72, 76, 76, 92, 92, 105, 105, 115, 115, 127, 127, 131, 131, 145, 145, 150, 150, 152, 152, 162, 162, 169, 169, 184, 184, 203, 203, 214, 214, 222, 222, 232, 232, 259, 259, 283, 283, 290, 290, 304, 304, 314, 314, 342, 342, 369, 369, 372, 372, 394, 394, 406, 406, 437, 437, 443, 443, 470, 470, 492, 492, 509, 509, 539, 539, 581, 581, 596, 596, 600, 600, 652, 652, 671, 671, 792, 792, 794, 794, 899, 899, 978, 978, 1003, 1003, 1050, 1050, 1069, 1069, 1088, 1088, 1099, 1099, 1132, 1132]}, "dispersion_cm-1": {"(ζ, 0, 0)": {"ζ = 0": [0, 0, 0, 64, 77, 80, 82, 102, 105, 114, 116, 123, 131, 135, 139, 147, 150, "…", 1090, 1096, 1106, 1134, 1135], "ζ = 1/4*": [55, 56, 66, 73, 87, 89, 94, 101, 109, 109, 118, 122, 124, 125, 131, "…", 1087, 1094, 1101, 1125, 1140], "ζ = 1/2": [59, 66, 83, 86, 93, 94, 97, 106, 108, 109, 117, 122, 124, 128, 130, "…", 1092, 1093, 1093, 1114, 1145]}, "(0, ζ, 0)": {"ζ = 0": [0, 0, 0, 64, 77, 80, 82, 94, 102, 114, 117, 120, 131, 138, 139, 144, 151, "…", 1091, 1096, 1106, 1134, 1149], "ζ = 1/4*": [26, 39, 57, 64, 79, 82, 89, 93, 103, 108, 111, 122, 130, 131, 138, "…", 1082, 1106, 1112, 1137, 1147], "ζ = 1/2": [49, 49, 73, 73, 81, 81, 94, 94, 98, 98, 123, 123, 127, 127, 134, 134, 150, 150, 163, 163, 173, 173, 180, 180, 194, 194, 197, 197, 211, 211, "…", 1041, 1041, 1056, 1056, 1076, 1076, 1114, 1114, 1142, 1142]}, "(0, 0, ζ)": {"ζ = 0": [0, 0, 0, 64, 77, 80, 82, 97, 102, 114, 116, 120, 131, 135, 139, 147, 150, "…", 1086, 1096, 1106, 1120, 1134], "ζ = 1/4*": [28, 28, 53, 66, 76, 77, 80, 95, 102, 116, 118, 120, 125, 131, 142, 143, "…", 1084, 1096, 1111, 1120, 1131], "ζ = 1/2": [45, 55, 56, 65, 70, 75, 92, 94, 112, 113, 119, 121, 122, 125, 132, "…", 1082, 1096, 1120, 1121, 1121]}}, "density_of_states": {"bin_width_cm-1": 100, "percent_of_modes": [8, 21, 13, 12, 10, 9, 6, 3, 1, 4, 9, 4]}, "mean_frequency_cm-1": 453, "mean_frequency_by_element_cm-1": {"Cu": 196, "Ge": 299, "P": 637, "O": 509}, "debye_temperature_of_the_mean_frequency_K": 870, "widest_gap_cm-1": 113, "branch_groups": [{"branches": 60, "range_cm-1": [0, 472], "kinetic_energy_percent": {"O": 55, "Cu": 29}}, {"branches": 6, "range_cm-1": [490, 562], "kinetic_energy_percent": {"O": 79, "P": 14}}, {"branches": 6, "range_cm-1": [577, 622], "kinetic_energy_percent": {"O": 77, "P": 19}}, {"branches": 4, "range_cm-1": [645, 676], "kinetic_energy_percent": {"O": 63, "P": 29}}, {"branches": 4, "range_cm-1": [789, 817], "kinetic_energy_percent": {"O": 87, "Ge": 11}}, {"branches": 2, "range_cm-1": [897, 943], "kinetic_energy_percent": {"O": 77, "P": 23}}, {"branches": 4, "range_cm-1": [972, 1015], "kinetic_energy_percent": {"O": 82, "P": 17}}, {"branches": 10, "range_cm-1": [1036, 1149], "kinetic_energy_percent": {"O": 67, "P": 32}}], "zero_point_energy_meV_per_atom": 84.3, "vibrational_free_energy_meV_per_atom": {"50 K": 84, "100 K": 83, "200 K": 74, "298 K": 59, "600 K": -20, "1000 K": -178}, "vibrational_entropy_J_per_K_mol_atoms": {"50 K": 1.3, "100 K": 4.7, "200 K": 11.9, "298 K": 17.9, "600 K": 31.7, "1000 K": 43.4}, "isochoric_heat_capacity_J_per_K_mol_atoms": {"50 K": 2.9, "100 K": 7.3, "200 K": 13.4, "298 K": 17.0, "600 K": 21.9, "1000 K": 23.7}, "isochoric_specific_heat_at_298_K_J_per_g_K": 0.561, "mean_on_site_force_constant_N_per_m": {"Cu": 201, "Ge": 580, "P": 973, "O": 338}, "rms_displacement_along_one_axis_at_298_K_Å": {"Cu": 0.094, "Ge": 0.07, "P": 0.069, "O": 0.097}, "rms_displacement_along_one_axis_at_0_K_Å": {"Cu": 0.044, "Ge": 0.035, "P": 0.039, "O": 0.059}, "rms_displacement_by_axis_at_298_K_Å": {"Cu": {"a": 0.113, "b": 0.076, "c": 0.101}, "Ge": {"a": 0.072, "b": 0.07, "c": 0.068}, "P": {"a": 0.068, "b": 0.074, "c": 0.069}, "O": {"a": 0.1, "b": 0.103, "c": 0.093}}}, "ground_state": {"method": "r²SCAN", "program": "dft", "energy_above_hull_meV_per_atom": 17, "magnetic_order": "antiferromagnetic"}, "notes_on_the_results": {"notes": ["The zone's boundary is listed only where a wave doubles the cell. The softest mode there has 60% of its kinetic energy on Cu and 34% on O. O moves furthest.", "The forces are those of its calculated antiferromagnetic order at 0 K.", "The remaining notes are on the crystal's structure and ground state.", "Without a U, the gap in r²SCAN of a compound with moments on an open d shell can be several times too narrow."]}, "run_times": {"this_property": ["r²SCAN single point, 346 runs (spin-polarised): from 40 s (64 atoms, 48 k-points) to 19 min (128 atoms, 24 k-points) on 16 vCPUs, summing to 25 h.", "PBEsol+U single point, 3 runs (64 atoms, spin-polarised): from 18 s (18 k-points) to 48 s (60 k-points) on 16 vCPUs (AMD EPYC), summing to 86 s.", "PBEsol+U search for the lowest filling of the orbitals (64 atoms, 6 k-points, spin-polarised, light settings): 36 s on 16 vCPUs (AMD EPYC).", "PBEsol+U relaxation (64 atoms, 18 k-points, spin-polarised, 7 steps): 50 s on 16 vCPUs (AMD EPYC).", "PBEsol+U single point with band energies, 3 runs (64 atoms, 60 k-points, spin-polarised): from 1.7 min (bands at 10 k-points) to 3.4 min (bands at 15 k-points) on 16 vCPUs (AMD EPYC), summing to 7.0 min.", "PBEsol+U DFPT permittivity and Born charges with their ground state (64 atoms, 24 k-points, 96-point k-mesh for the field's response in a reduced basis, spin-polarised): 21 min on 32 vCPUs (AMD EPYC).", "phonopy, phonon spectrum and thermal properties from given force constants (32 atoms): 13 s on 4 vCPUs (Intel Xeon).", "phonopy, phonon density of states from given force constants (32 atoms): 6 s on 4 vCPUs (Intel Xeon).", "phonopy, phonon dispersion from given force constants (32 atoms): 5 s on 4 vCPUs (Intel Xeon).", "Together these used 409 vCPU-hours."]}}